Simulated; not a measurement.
{"formula": "MgRh2Ir", "space_group": "Cmmm", "property": "orbital make-up of the electronic states", "method": {"name": "r²SCAN, with Löwdin's projections of the states", "program": "our DFT code", "known_error": "In our tests on 61 crystals, our DFT code and VASP agreed within 0.05 eV on a centre and 1 point on a share nine times in ten, but another choice of orbitals often changes a share by 10 to 60% of itself, and typically moves a centre by 0.1 eV, or by 0.3 for an early metal's d and 0.7 for a metal's p."}, "notes": ["Our DFT code projects the states on free atoms' orbitals, made orthogonal by Löwdin's method, and our own script averages over energy, so counts and shares are approximate.", "A shell's centre is the mean energy of the middle 80% of its filled states, over all its element's atoms, and its marks are the means around their 10% and 90% points. Its count includes its share of the bonds, so a formally empty shell has one too.", "Energies are from the Fermi level, and states are counted down to −12 eV. A shell may have gaps between its marks, so its centre is a mean and needn't be a level. Weight in a distant band can pull a mark far out, and the centre too.", "Densities of states are of both spins, and are converged to about 5%, except beside narrow peaks and in dips. Those at the Fermi level are averaged over about 0.1 eV, so beside a steep edge they take in its tail.", "The rest of the states lies in shells that aren't named, such as most elements' outer s, or in no orbital, as between the atoms. Most metals' empty p shells aren't projected on, so their neighbours' counts and shares take in part of that weight.", "These states are calculated without spin–orbit coupling, which would split Ir 5d."], "caution": "The crystal's structure or ground state is in some doubt; see the notes after the results.", "values": {"filled_shells": {"Rh 4d": {"electrons_per_atom": 8.4, "centre_eV": -2.56, "lower_mark_eV": -5.0, "upper_mark_eV": -0.6}, "Ir 5d": {"electrons_per_atom": 7.9, "centre_eV": -3.2, "lower_mark_eV": -5.4, "upper_mark_eV": -0.7}}, "states_at_the_fermi_level_per_eV_per_atom": 0.77, "mean_states_per_eV_per_atom_in_ranges_from_the_fermi_level": {"−1.5 to 0 eV": 1.31, "−0.3 to 0 eV": 0.96, "0 to 0.3 eV": 0.63, "0 to 1.5 eV": 0.63}, "shares_at_the_fermi_level_percent": {"Rh 4d": 57, "Ir 5d": 32, "the rest": 10}, "states_at_the_fermi_level_per_eV_per_atom_of_its_element": {"Rh 4d": 0.88, "Ir 5d": 0.99}}, "structure": {"cell": {"a": 5.472, "b": 7.574, "c": 2.743}, "sites": [["Mg", "2a", 0, 0, 0], ["Rh", "4f", 0.25, 0.25, 0.5], ["Ir", "2b", 0.5, 0, 0]], "relaxed_in": "r²SCAN", "starting_structure": "a calculated one from the Alexandria database"}, "ground_state": {"method": "r²SCAN", "program": "our DFT code", "energy_above_hull_meV_per_atom": 17, "magnetic_order": "none"}, "notes_on_the_results": {"notes": ["Within 1.5 eV of the Fermi level the density of states, per eV and atom and averaged over about 0.1 eV, is highest (1.79) at −0.95 eV. Within 1.5 eV of the Fermi level it is lowest (0.35) at the upper end of that range.", "The remaining notes are on the crystal's structure and ground state.", "Learned potentials relaxed some other structures of this formula and put them higher, and DFT didn't calculate them, so one may still be lower."]}, "run_times": {"this_property": ["Our DFT code, r²SCAN single point with density of states (4 atoms, 832 k-points, 5,400-point k-mesh for the density of states): 34 s on 4 vCPUs (AMD EPYC)."]}}